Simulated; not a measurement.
{"formula": "CoGaWO6", "space_group": "P4_2nm", "property": "orbital make-up of the electronic states", "method": {"name": "r²SCAN+U (U = 2.3 eV on Co and 3 eV on W), with Löwdin's projections of the states", "program": "our DFT code", "known_error": "In our tests on eleven compounds of Cr to Ni, VASP's U, which acts on other orbitals than our DFT code's, gave the d states 1 to 9 points more of the valence edge, in one made the lowest empty state another band's, and moved the d states' centre up by up to 0.4 eV and the anion's p down by up to 0.6 in the five where those were compared, while another choice of orbitals often changes a share by 10 to 60% of itself."}, "notes": ["Our DFT code projects the states on free atoms' orbitals, made orthogonal by Löwdin's method, and our own script averages over energy, so counts and shares are approximate.", "A shell's centre is the mean energy of the middle 80% of its filled states, over all its element's atoms, and its marks are the means around their 10% and 90% points. Its count includes its share of the bonds, so a formally empty shell has one too.", "What a shell has below the lowest energy that is counted, as in the 2s bands of N, O and F, is left out, so its count can be short.", "Energies are from the valence-band top, and states are counted down to −12 eV, or −17 for Ga 4s. A shell may have gaps between its marks, so its centre is a mean and needn't be a level. Weight in a distant band can pull a mark far out, and the centre too.", "The U lowers the filled states of the shell that it acts on and raises the empty ones, so these figures depend on its size.", "The shares of the highest filled and the lowest empty state are means over any states that are degenerate with them. Those within 0.3 eV can differ, since a flatter band nearby can outweigh that state.", "The rest of the states lies in shells that aren't named, such as most elements' outer s, or in no orbital, as between the atoms. Most metals' empty p shells aren't projected on, so their neighbours' counts and shares take in part of that weight.", "These states are calculated without spin–orbit coupling, which would split W 5d.", "The remaining notes are on the crystal's structure and ground state.", "In a compound of low-spin Fe, Co or Ni without moments, the gap in r²SCAN+U can be too wide as well as too narrow."], "values": {"filled_shells": {"Co 3d": {"electrons_per_atom": 7.1, "centre_eV": -2.28, "lower_mark_eV": -5.0, "upper_mark_eV": -0.5}, "Ga 4s": {"electrons_per_atom": 0.5, "centre_eV": -6.51, "lower_mark_eV": -7.5, "upper_mark_eV": -2.9}, "Ga 4p": {"electrons_per_atom": 0.7, "centre_eV": -4.66, "lower_mark_eV": -6.5, "upper_mark_eV": -1.8}, "W 5d": {"electrons_per_atom": 2.9, "centre_eV": -4.76, "lower_mark_eV": -6.8, "upper_mark_eV": -2.2}, "O 2p": {"electrons_per_atom": 4.9, "centre_eV": -3.16, "lower_mark_eV": -6.1, "upper_mark_eV": -0.8}}, "shares_within_0.3_eV_of_the_valence_band_top_percent": {"O 2p": 71, "Co 3d": 28, "W 5d": 1, "the rest": 1}, "shares_within_0.3_eV_of_the_conduction_band_bottom_percent": {"Co 3d": 44, "W 5d": 35, "O 2p": 15, "Ga 4s": 2, "the rest": 4}, "shares_of_the_highest_filled_state_percent": {"O 2p": 96, "Co 3d": 3}, "shares_of_the_lowest_empty_state_percent": {"Co 3d": 56, "W 5d": 28, "O 2p": 11, "the rest": 5}}, "structure": {"cell": {"a": 4.521, "c": 8.777}, "sites": [["Co", "2a", 0, 0, 0], ["Ga", "2a", 0, 0, 0.3291], ["W", "2a", 0, 0, 0.6642], ["O", "4c", 0.1926, 0.1926, 0.831], ["O", "4c", 0.1968, 0.1968, 0.1618], ["O", "4c", 0.2015, 0.2015, 0.5051]], "relaxed_in": "r²SCAN+U (U = 2.3 eV on Co and 3 eV on W)", "starting_structure": "a calculated one from the Alexandria database"}, "ground_state": {"method": "r²SCAN+U", "program": "our DFT code", "energy_above_hull_meV_per_atom": 58, "magnetic_order": "none"}, "run_times": {"this_property": ["Our DFT code, r²SCAN+U single point with density of states (18 atoms, 108 k-points, 1,008-point k-mesh for the density of states): 38 s on 16 vCPUs (Intel Xeon)."]}}